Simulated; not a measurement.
{"formula": "RhIrCu", "space_group": "P4/nmm", "property": "relaxed structure and formation energy", "method": {"name": "r²SCAN", "program": "dft", "known_error": "On alloys and other crystals with few anions or none in our tests, it missed measured formation enthalpies by 0.05 eV per atom and volumes by 1.5% on average. Its competing phases and elements may have used any of our builds. Put on one zero, their energies agreed within 0.13 meV per atom in nine of ten, but about one magnetic run in fifty ended in another state."}, "notes": ["A learned potential took the relaxation's first steps, and DFT finished it. No distortion of lower symmetry was looked for, except any that an order of spins or orbitals brings, so the crystal may be unstable against one.", "The values with spin–orbit coupling rest on a further run, with no atom moved. All the others leave it out.", "The hull is built from a list of measured and predicted phases of these elements, in the same method. Most of those were relaxed by a learned potential and then loosely by DFT, which in a few left the potential's cell as it was.", "In our tests the cohesive energies of 22 transition metals missed by 0.4 eV per atom on average, and a compound carries its elements' errors in proportion.", "The states at the Fermi level are averaged over about 0.1 eV.", "The formation energy is relative to fcc Rh, fcc Ir and fcc Cu.", "Our list of phases has no other structure of this formula, so none was compared."], "structure": {"origin_choice": 2, "cell": {"a": 2.709, "c": 10.774}, "sites": [["Rh", "2c", 0.25, 0.25, 0.2378], ["Ir", "2c", 0.25, 0.25, 0.5887], ["Cu", "2c", 0.25, 0.25, 0.9273]], "relaxed_in": "r²SCAN", "before_relaxation": {"source": "a calculated one from the Alexandria database", "space_group": "P4/nmm", "origin_choice": 2, "cell": {"a": 2.736, "c": 10.943}, "sites": [["Rh", "2c", 0.25, 0.25, 0.2396], ["Ir", "2c", 0.25, 0.25, 0.5875], ["Cu", "2c", 0.25, 0.25, 0.9262]]}}, "values": {"formation_energy_eV_per_atom": 0.002, "energy_above_hull_meV_per_atom": 20, "cohesive_energy_eV_per_atom": 5.48, "band_gap_eV": 0.0, "states_at_fermi_level_per_eV_per_atom": 0.85, "unenhanced_sommerfeld_coefficient_mJ_per_K2_per_mol_of_atoms": 1.99, "density_g_per_cm3": 15.07, "volume_Å3_per_atom": 13.17, "magnetic_order": "none", "formation_energy_with_spin_orbit_eV_per_atom": -0.003, "band_gap_with_spin_orbit_eV": 0.0, "states_at_fermi_level_with_spin_orbit_per_eV_per_atom": 0.84, "dimensions_of_bonding": 3, "is_polar": false, "nearest_neighbours_Å": {"Cu–Cu": 2.47, "Rh–Cu": 2.61, "Rh–Ir": 2.68}, "neighbours": {"Rh": "4 Cu at 2.61 Å, 4 Ir at 2.68 Å and 4 Rh at 2.71 Å [cuboctahedron]", "Ir": "4 Rh at 2.68 Å and 8 Ir at 2.71 Å [cuboctahedron]", "Cu": "8 Cu (4 at 2.47 and 4 at 2.71 Å) and 4 Rh at 2.61 Å [cuboctahedron]"}, "shortest_distances_of_other_pairs_Å": {"Ir–Cu": 3.65}, "lowest_mixture_of_other_formulas": [{"formula": "Rh4Ir5", "space_group": "I4/mmm", "share_of_atoms": 0.5, "formation_energy_eV_per_atom": -0.028, "structure_is_from": "OQMD"}, {"formula": "Cu", "share_of_atoms": 0.333}, {"formula": "Rh2Ir", "space_group": "Immm", "share_of_atoms": 0.167, "formation_energy_eV_per_atom": -0.025, "structure_is_from": "Alexandria"}], "energy_above_that_mixture_meV_per_atom": 20}, "notes_on_the_results": {"notes": ["No lower state came from starting with parallel or opposed spins."]}, "run_times": {"relaxation_and_ground_state": ["The learned potential PET-MAD, first guess at the structure, which DFT may not use (6 atoms): 11 s on 4 vCPUs (AMD EPYC).", "r²SCAN single point, 11 runs: from 6 s (6 atoms, 400 k-points, light settings) to 19 s (12 atoms, 196 k-points, spin-polarised, light settings) on 4 vCPUs (AMD EPYC), summing to 2.3 min.", "r²SCAN single point (12 atoms, 200 k-points, spin-polarised, light settings): 15 s on 16 vCPUs (AMD EPYC).", "r²SCAN relaxation (6 atoms, 484 k-points, 6 steps): 18 s on 4 vCPUs (AMD EPYC).", "r²SCAN single point with band energies (6 atoms, 600 k-points, bands at 255 k-points): 20 s on 4 vCPUs (AMD EPYC).", "r²SCAN single point with density of states (6 atoms, 363 k-points, 2,904-point k-mesh for the density of states): 10 s on 4 vCPUs (AMD EPYC).", "r²SCAN+SOC single point with density of states (6 atoms, 363 k-points, 2,904-point k-mesh for the density of states): 15 s on 16 vCPUs (AMD EPYC).", "Together these used 21 vCPU-minutes."]}}